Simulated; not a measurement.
{"formula": "ZnSeO3", "space_group": "Pbca", "property": "relaxed structure and ground state", "method": {"name": "BEEF-vdW", "program": "VASP 6.6.1", "in_general": "The crystal is relaxed with density functional theory in VASP, a plane-wave PAW code, using BEEF-vdW, a nonlocal van der Waals functional that was trained on molecules, solids and surfaces, with spin. DFT starts from a learned potential's guess (PET-MAD or PET-OMat) where that lies near the starting structure, and from the starting structure too where the guess goes far. A few collinear magnetic orders are tried wherever a moment survives, and the relaxation keeps the starting symmetry unless such an order lowers it. All this is at 0 K, for perfectly ordered crystals, without zero-point energy, spin–orbit coupling or a Hubbard U. VASP gives the energies, forces and stresses, and our own optimiser moves the atoms and the cell, with the stress corrected for the finite cutoff."}, "values": {"volume_Å3_per_atom": 14.66, "density_g_per_cm3": 4.36, "formation_energy_eV_per_atom": -1.067, "band_gap_eV": 4.01, "least_direct_gap_eV": 4.01, "magnetic_order": "none"}, "structure": {"cell": {"a": 6.486, "b": 12.028, "c": 7.518}, "sites": [["Zn", "8c", 0.1325, 0.0955, 0.1079], ["Se", "8c", 0.1134, 0.1422, 0.5373], ["O", "8c", 0.0089, 0.5936, 0.1564], ["O", "8c", 0.1592, 0.565, 0.528], ["O", "8c", 0.2036, 0.2308, 0.9664]], "relaxed_in": "BEEF-vdW", "starting_structure": "a measured one from the Crystallography Open Database", "before_relaxation": {"space_group": "Pbca", "cell": {"a": 6.225, "b": 11.976, "c": 7.188}, "sites": [["Zn", "8c", 0.1352, 0.0957, 0.1074], ["Se", "8c", 0.1118, 0.1425, 0.5445], ["O", "8c", 0.0154, 0.5932, 0.1518], ["O", "8c", 0.1602, 0.5655, 0.5311], ["O", "8c", 0.202, 0.234, 0.9657]]}}, "measured": ["Measured at an unlisted temperature: a = 6.225 Å, b = 11.976 Å and c = 7.188 Å (Bensch and Günter, Zeitschrift für Kristallographie 174, 291, 1986; COD 9017370). The relaxed volume is 9.4% larger. In the measured cell, the relaxed fractional coordinates put every atom within 0.06 Å of its measured place."], "notes_on_the_results": {"notes": ["Relaxed ZnSeO₃: space group Pbca, 40 atoms in the primitive cell, 14.66 Å³ per atom, 4.36 g/cm³", "Neighbours: Zn has 5 O at 2.00 to 2.35 Å. Se has 3 O (1 at 1.72, 1 at 1.74 and 1 at 1.76 Å) [SeO₃ trigonal pyramid]. O1 has 1 Se at 1.76 Å and 2 Zn at 2.00 and 2.35 Å. O2 has 1 Se at 1.74 Å and 2 Zn at 2.03 and 2.18 Å. O3 has 1 Se at 1.72 Å and 1 Zn at 2.00 Å (Se–O–Zn 119°). The shortest Zn–Zn distance is 3.30 Å.", "Formation energy: −1.067 eV per atom, from hcp Zn (space group P6_3/mmc), trigonal Se (space group P3_121) and O₂ molecules.", "Magnetism: no moments survive from a start with parallel spins.", "Band gap (BEEF-vdW): 4.01 eV, direct, at a point near k = (0, 0, 0.27). The valence bands are as high at a point near k = (0.17, 0, 0.29), to within 0.01 eV. Here k is in the reciprocal axes of the conventional cell."]}, "run_times": {"this_calculation": ["The learned potential PET-MAD, first guess at the structure, which DFT may not use (40 atoms): 11 s on 4 vCPUs (Intel Xeon).", "VASP, BEEF-vdW single point, 2 runs (40 atoms): 4.8 min (12 k-points, spin-polarised, light settings) and 5.5 min (36 k-points) on 32 vCPUs (AMD EPYC).", "The learned potential PET-OMat, finite-difference Hessian to precondition DFT's relaxation (40 atoms): 11 s on 4 vCPUs (AMD EPYC).", "VASP, BEEF-vdW relaxation (40 atoms, 12 k-points, 5 steps): 12 min on 32 vCPUs (AMD EPYC).", "VASP, BEEF-vdW single point with band energies (40 atoms, 18 k-points, bands at 90 k-points): 20 min on 32 vCPUs (AMD EPYC).", "Together these used 23 vCPU-hours."]}}